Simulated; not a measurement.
{"formula": "Hf4RuZn3", "space_group": "P4/mmm", "property": "Mössbauer parameters", "of": {"nucleus": "99Ru"}, "method": {"name": "r²SCAN", "program": "dft", "known_error": "In our tests its isomer shifts missed 11 measured ones by 0.06 mm/s on average, of a range of 1.9."}, "notes": ["The parameters are for atoms at rest. Velocities are for the γ ray of 89.4 keV. The coupling is eQVzz, for the excited level's tabulated quadrupole moment Q of +231 mb (Stone, IAEA, INDC(NDS)-0833, 2021).", "The isomer shift is against Ru metal, from the density at the nucleus by a straight line that is fitted to the measured shifts of 11 sites. Four of those are complex ions, which we calculated in salts of our own choice. We haven't compared this nucleus's calculated couplings with measured ones.", "Spin–orbit coupling is left out, which can move the gradients at and beside Hf. In our tests it moved some heavy elements' by next to nothing, and Bi's in Bi₂Se₃ by over half."], "values": {"sites": {"Ru": {"isomer_shift_mm_per_s": -0.02, "quadrupole_coupling_mm_per_s": -0.26, "Vzz_1e21_V_per_m2": -3.32, "asymmetry": 0, "Vzz_axis": "along c"}}}, "structure": {"cell": {"a": 3.257, "c": 13.151}, "sites": [["Hf", "2g", 0, 0, 0.1217], ["Hf", "2g", 0, 0, 0.3744], ["Ru", "1c", 0.5, 0.5, 0], ["Zn", "1d", 0.5, 0.5, 0.5], ["Zn", "2h", 0.5, 0.5, 0.2496]], "relaxed_in": "r²SCAN", "starting_structure": "a calculated one from the Alexandria database"}, "ground_state": {"method": "r²SCAN", "program": "dft", "energy_above_hull_meV_per_atom": 22, "magnetic_order": "none"}, "notes_on_the_results": {"notes": ["By Löwdin's projections, Ru's d orbitals hold 7.39 electrons, and dxy + dx²−y² − (dxz + dyz)/2 − dz² is 0.00, with z along the axis of Vzz. These counts move charge from anions to cations, so they compare only between sites with like neighbours, and to about 0.03 electron. A positive imbalance makes Vzz more positive, but uneven p orbitals, which aren't counted, often outweigh it."]}, "run_times": {"this_property": ["r²SCAN single point with electric field gradients (8 atoms, 2,888 k-points): 19 s on 16 vCPUs (AMD EPYC).", "r²SCAN single point with electric field gradients (8 atoms, 1,350 k-points): 40 s on 4 vCPUs (AMD EPYC).", "r²SCAN single point (8 atoms, 676 k-points): 29 s on 4 vCPUs (AMD EPYC).", "Together these used 9.7 vCPU-minutes."]}}